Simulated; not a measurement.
{"formula": "Tl2SnVF6", "space_group": "Pmmn", "property": "magnetic ordering temperature, exchange couplings and magnons", "method": {"name": "r²SCAN+U (U = 1 eV on V) fit to collinear orders' energies, with a classical Monte Carlo", "program": "The DFT code and UppASD 6.0.2", "known_error": "On oxides and fluorides with a U it was mostly too low, and came within a quarter of the measured ordering temperature for 7 of 9 in our first test but only 1 of 11 in a second, where it gave 0.1 to 2 times the measured one, and it was far too high for a ferromagnetic iodide."}, "notes": ["These values belong to the calculated collinear order, which may well not be the real one, and another order would have others.", "The couplings are from the energies of collinear orders, with the relaxed crystal held. 17 runs were made, in cells of up to 40 atoms. The k-meshes have 24 to 48 points.", "The Curie–Weiss temperature is much rougher than an ordering temperature, and can have the wrong sign where couplings compete.", "A coupling's neighbours are the number of such pairs that an atom of its first site has, on average.", "With the same couplings, quantum spins S would have mean-field and Curie–Weiss temperatures (S + 1)/S times as large as these classical ones.", "With a U the couplings and magnons may still be too strong. Classical spins order too low, which can hide that in the temperature.", "The values leave out spin–orbit coupling.", "The remaining notes are on the crystal's structure and ground state.", "In our tests on five chlorides and bromides, the gap in r²SCAN with a U was up to 1.5 eV too narrow. We have tested no fluoride, whose gap may be several eV too narrow.", "With spin–orbit coupling a gap in r²SCAN+U is usually too narrow, so it needn't be nearer the real one than the gap without.", "r²SCAN+U can choose the wrong magnetic order, or give one to a crystal that really has none."], "caution": "Some of these results are doubtful; see the notes after them.", "values": {"curie_temperature_K": 0.67, "mean_field_temperature_K": 1.3, "curie_weiss_temperature_K": 1.3, "model_keeps_the_order": true, "magnon_bandwidth_meV": 0.45, "mean_spins_with_what_they_induce_μB": {"V": 3.0}, "chief_couplings": [{"pair": "V–V", "distance_Å": 6.13, "neighbours": 2, "J_meV": 0.12}, {"pair": "V–V", "distance_Å": 6.95, "neighbours": 4, "J_meV": 0.0}, {"pair": "V–V", "distance_Å": 8.47, "neighbours": 2, "J_meV": 0.05}]}, "structure": {"origin_choice": 2, "cell": {"a": 6.134, "b": 8.47, "c": 7.005}, "sites": [["Tl", "4e", 0.25, 0.0236, 0.266], ["Sn", "2a", 0.25, 0.25, 0.7625], ["V", "2b", 0.25, 0.75, 0.8268], ["F", "4e", 0.25, 0.5044, 0.8451], ["F", "4f", 0.4836, 0.25, -0.0209], ["F", "4f", 0.5036, 0.25, 0.3688]], "relaxed_in": "r²SCAN+U (U = 1 eV on V)", "starting_structure": "a calculated one from the Alexandria database"}, "ground_state": {"method": "r²SCAN+U", "program": "dft", "energy_above_hull_meV_per_atom": 90, "magnetic_order": "ferromagnetic", "kind_of_order_is_decided_in_this_method": false}, "notes_on_the_results": {"notes": ["They are fitted to E = −Σ J e·e over pairs of unit vectors, so a positive J favours parallel spins. There are 6 couplings, out to 9.3 Å, which take in those of longer bonds. Of the couplings, 3 are too small to tell from none, and taken as none. The fit misses the energies by 0.01 meV per spin, where those energies span 0.35 meV per spin.", "All of one atom's couplings add up to: V +0.35 meV.", "In the model this order is stable against every small turn, so no spiral, canting or other order lies lower.", "In one direction its order has next to no stiffness, since its layers or chains are hardly coupled or since couplings cancel, and a lone layer or chain of such spins never quite orders. So the Monte Carlo's figure is only an estimate: the temperature at which the order spreads across the finite sample that was simulated, or across one of its layers. Whether and where the real crystal orders would depend on its anisotropy and on quantum fluctuations, which are left out.", "The magnons are from linear spin-wave theory without anisotropy, and some spins twist almost freely, at least in one direction, so no stiffness is given for the long waves.", "The remaining notes are on the crystal's structure and ground state.", "The crystal's relaxation moved far from the starting structure.", "The magnetic order is undecided, since the lowest states are too close to rank with confidence."]}, "run_times": {"this_property": ["r²SCAN+U single point, 15 runs (40 atoms, spin-polarised): from 21 s (24 k-points) to 52 s (32 k-points) on 16 vCPUs (Intel Xeon), summing to 7.3 min.", "r²SCAN+U single point, 2 runs (20 atoms, 48 k-points, spin-polarised): 37 to 55 s each on 4 vCPUs (Intel Xeon).", "UppASD, classical Heisenberg Monte Carlo temperature scan with the model's ground state and spin waves (2 spins and 8 couplings per cell, supercells of some thousands of spins): 23 s on 16 vCPUs (Intel Xeon).", "Together these used 2.2 vCPU-hours."]}}